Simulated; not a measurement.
{"film": "Rh", "face": "Rh(111)", "precursor": "Rh(cod)Cp", "co_reactants": ["(CH3)2NNH2"], "abbreviations": {"cod": "1,5-cyclooctadiene, C8H12", "CpH": "cyclopentadiene, C5H6", "Cp": "cyclopentadienyl, C5H5"}, "about": "A calculated cycle of thermal atomic layer deposition (ALD), in growth on one face of the film itself, so it says nothing of nucleation on another material. Its values are calculated, and use a measurement only where they say so. The precursor and the process may never have been tried, and volatility wasn't calculated. * marks an adsorbed species, (g) a gas and (s) a solid. Formulas show which atoms are joined, and no multiple bonds.", "caveat": "In rev-vdW-DF2's tests of this slab with Cl, CO and an adatom, a finer k-mesh than the energies' moved an energy of adsorption by up to 0.01 eV (0.6%), a wider cell (where the site was the same) by 0.04 eV (2.1%), and more held layers by 0.06 eV (3.0%), where the percentages are of those energies' mean size. The clean slab has no moment in rev-vdW-DF2, but r²SCAN+rVV10 has a magnetic state that is 3 meV an atom lower, which isn't used.", "series": ["Thermal ALD on Rh(111) with (CH3)2NNH2, in which the metal's precursor changes", "Thermal ALD on Rh(111) from Rh(cod)Cp, in which the co-reactant changes", "Thermal ALD from Rh(cod)Cp and (CH3)2NNH2, in which the film or its face changes"], "conditions": "Rh(cod)Cp at 10 Pa for 2 s, then (CH3)2NNH2 at 100 Pa for 10 s, each followed by 5 s in vacuum.", "method": {"slab": "The slab was cut from the crystal at rev-vdW-DF2's lattice (a = 3.811 Å), and is 6.6 Å thick, with its lowest 50% of atoms held.", "dft": "Plane-wave PAW DFT in our DFT code. Each adsorbed fragment and each step was calculated alone on a slab about 11 to 14 Å wide. Learned potentials proposed poses and paths, and rev-vdW-DF2 gave the structures and the adsorbates' harmonic vibrations. r²SCAN+rVV10, optB88-vdW and RPBE are single points on those. optB88-vdW is close kin to rev-vdW-DF2, so their agreement shows little. RPBE has no dispersion, and can leave a molecule unbound on those structures, which acts as a false barrier to its landing, so its kinetics means little for bulky precursors.", "network": "The steps were listed by rule: the loss of each ligand, the scissions of small fragments, chosen transfers of H and of ligands, and the ways to volatile products. A step outside that list may be faster. A metal complex or silane that any of our cycles doses is taken only in the pose in which it lands, even where a step makes it on the face. Some have a form that is lower by 0.2 to about 2 eV, so such a step can be far too slow. A larger ligand breaks down only by the one or two routes that a rough search with the learned potential PET-MAD found easiest, and takes H in one order. That choice matters: for one Ru precursor, adding other cycles' carbon fragments cut the growth 7 to 600 times, and the precursor's own deposition thousands of times.", "rates": "Harmonic transition-state theory, on the adsorbates' own modes less a saddle's lowest, with those under 50 cm⁻¹ raised to that, and ideal gases with their full entropy. There's no tunnelling, and equivalent paths count once. Diffusion and a molecule's landing in its adsorbed state are assumed to have no barrier. An atom joins or leaves a solid, with no barrier, as a bare adatom. On a flat face a lone one usually lies well above the solid, so the last ligand may leave more easily at a real step or island. A metal atom can also do so with one of the face's O, as at a kink, and in a further run with one halogen. Either can give etching, which may or may not be real. Where DFT's layers of a compound film's own elements, or of Al or Zn, gather into islands, atoms also pass straight between those and the solids, which can speed etching as well as growth, though a step's values are a lone adatom's. Other atoms first have to leave theirs.", "simulation": "Our own mean-field rate equations, with 15 sites a nm² and nothing fitted to measurements, ran from the clean face for up to 100 cycles. Residues can go on building up for thousands, so even a growth that isn't marked as still changing may later fall, or stop. By-products never return, one with a metal, Si or B but no C or H leaves no faster than its vapour pressure in that functional allows (where it isn't also a reactant, and the calculated solids and 100 Pa of O2 can make it up; RPBE's is often many powers of ten above the others', and can give false etching), and the face keeps its structure. In a cycle, residues stay on top and block the face, and a solid that their chemical potentials favour is only noted. The precursor was also run by itself, on the steps that all its cycles on this face share, and once more with its metal's carbides, nitrides, oxides and phosphides free to grow and one atomic layer of the film within reach. Any carbon of its own can also become graphite, with no barrier, in a third such run, and in no other. In those three its own O, and its N except on a nitride, are crowded as its other fragments are. No other solid has a surface of its own, so the model can miss the growth of an oxide that ends a real window. The cycles ended sooner only where they repeated exactly, or were very slow to integrate. Any others are marked as still changing if their deposit varied by over 5% plus 0.005 atoms a nm² in the last 30, unless they swing. A swing's mean can depend on the time steps. Bare foreign adatoms that are under 1e-20 a site name no solid, unless the face also holds islands of them, or bare carbon chains.", "crowding": "A fragment's binding weakens as in DFT's layers of it, or of one with the same two or more atoms other than H, and steeply beyond the densest, which a small cell can make too sharp for a large ligand. Any other, and NH3, is raised by the layer's spreading pressure times its van der Waals footprint, and if it's volatile by at most its binding. Any attraction in DFT's layers is left out, unless single atoms gather into islands. A gas with a calculated vapour pressure counts as volatile above 1e-4 Pa, a sharp switch that can itself start or stop the growth. Only this cycle's own layers lend their curves, so another cycle on this face may crowd the same fragment differently. A molecule that may lie on top of the layer takes almost no room, so one that evaporates slowly can pile up past a layer. A metal complex's saddle is raised as its reactants are, and any other by the mean of its two sides. There are no hydrogen bonds between unlike species, so NH3 and H2O are hindered too much. In 5678 of our rev-vdW-DF2 calculations of a fragment or a saddle in a layer of another, made after this rule was chosen, the mean rise was 0.52 eV, and 0.80 eV by this rule, whose mean error was 0.50 eV (77% of the rises' mean size). 40% of those layers were of O, CO, Cl or F, and 75% on pure metals. A full layer can jam, since a step's products need their whole size in it, which can give a false lack of growth. Growth can be very sensitive to those sizes: making one residue 7% smaller cut one cycle's a hundredfold, and giving fragments that differ only in H their own sizes, in place of one, moved some onsets by over 200 K, in several functionals alike. The model also assumes that H crowds only H, that bare metal atoms crowd only each other, that a co-reactant's own O, N, halogen, Si, B, Al or Zn species crowd only each other (but for O beside a halide or oxide precursor), and that all the rest crowd each other. In DFT's layers those groups do crowd each other. The assumption stands in for a real layer's defects and for reactions on top of it, so the groups' amounts can add up to more than a real face holds. One further run has a single group. Where a layer was calculated in two cells, and its lone fragment binds more strongly in the wider one than in the narrower, that gain counts as part of the crowding here, also for the fragments that take its curve, and so isn't in the printed steps."}, "checks_against_measurements": ["This model missed our pass mark against published processes (70% of each outcome right, and temperatures within 50 K, better than guessing their median and 75% in order). So did an earlier version, whose cases guided its changes. It ran at its own doses, on flat faces, and is fitted to no case, but wasn't built blind to any. Growth counted, self-limited or not, at any temperature that the paper tried, unless one foreign solid stayed favoured. The figures are rev-vdW-DF2's. Its new cases are too few for a pass. Of 6 processes that grew the metal, it grew it in 3, but all of those are just old cases with one more dose. In 6 that grew an oxide or a nitride, it grew no metal, but nothing else either. For 7 precursors, its temperatures of decomposition were a mean 219 K from the published ones (42% of the absolute temperature; +162 K with its sign), or 120 K (23%; +40 K) if their carbon can become graphite, against 85 K for guessing their median. Many of the published ones are only upper bounds, and one is disputed. On the old cases, which are no test of the changes, it grew the metal in 19 of the 24 that did (RPBE in 4, and rev-vdW-DF2 in 2 if every adsorbate crowds every other), and wrongly in 3 of the 11 that didn't. It was off by 78 K (16%; +58 K) in 18 lowest reported temperatures of growth, against 47 K for guessing, and by 267 K (50%; +255 K) in 8 of decomposition, or 126 K (24%; +37 K) with graphite, against 86 K. Temperatures outside 50 to 650 °C count as those ends, and without graphite 9 of the 15 precursors didn't decompose below 650 °C. Most of the processes that grew the metal burn the ligands of Ru, Rh or Ir, and none confirms the model's growth from a chloride, or of a silicide or an aluminide.", "Against the tabulated enthalpies of 26 whole reactions of 12 precursors (halides, carbonyls and RuO₄), for each molecule of precursor, the mean absolute error was 1.57 eV (47% of the mean size) in rev-vdW-DF2, 1.59 (47%) in r²SCAN+rVV10, 1.94 (57%) in optB88-vdW and 1.76 (52%) in RPBE. Every one was too far uphill in every method, so the methods' spread doesn't show this error. VASP repeated three of them in all but RPBE, and was a further 0.05 to 0.36 eV uphill (2% to 13% of the error). In rev-vdW-DF2, 93 differences between them of over 0.3 eV (5.1 on average) were 15% off, and 95% had the right sign. So rev-vdW-DF2 missed our pass mark (0.5 eV and 15%). For 3 that burn two precursors' ligands, the mean absolute error was 5.53 eV (8.9% of the mean size) in rev-vdW-DF2, 4.46 (7.1%) in r²SCAN+rVV10, 5.67 (9.1%) in optB88-vdW and 4.88 (7.8%) in RPBE. So rev-vdW-DF2 missed our pass mark (the same).", "Against 15 barriers of small molecules on Ru, Rh, Ir and NiAl, derived from measurements (three are those of functionals that match molecular beams, one of them RPBE), the mean absolute error was 0.41 eV (46% of the mean size) in rev-vdW-DF2, 0.50 (55%) in r²SCAN+rVV10, 0.35 (39%) in optB88-vdW and 0.16 (18%) in RPBE. On average rev-vdW-DF2 put the 7 from the gas 0.56 eV (77%) too low, the 5 splittings on the surface 0.29 eV (31%) too low and the 3 recombinations 0.28 eV (22%) too high. In rev-vdW-DF2, 29 differences between them of over 0.2 eV (0.87 on average) were 58% off, and 86% had the right sign. So rev-vdW-DF2 missed our pass mark (0.2 eV and 25%, with differences under 50% off and 85% right in sign). RPBE met it. Trends between faces are barely tested. No measured case had a halogen, a precursor or a large ligand, or was on Mo or a silicide.", "Against 9 binding energies of H, O and small molecules on Ru, Rh and Ir, derived from measurements, the mean absolute error was 0.33 eV (29% of the mean size) in rev-vdW-DF2, 0.49 (43%) in r²SCAN+rVV10, 0.33 (29%) in optB88-vdW and 0.29 (25%) in RPBE. In rev-vdW-DF2, all of them were too strong. RPBE's error is mostly that of NH₃ and two alkanes, which it binds too weakly or not at all. In rev-vdW-DF2, 7 differences between them of over 0.2 eV (0.61 on average) were 25% off, and 100% had the right sign. So rev-vdW-DF2 missed our pass mark (0.2 eV and 25%, with differences under 50% off and 85% right in sign). Trends between faces are barely tested. No measured case had a halogen, a precursor or a large ligand, or was on Mo or a compound."], "this_network": {"fragments": 96, "steps": {"with a saddle": 139, "with an estimated top": 3}, "layers": 14}, "how_steps_are_given": "Each functional's list is the reaction energy and the barrier (electronic, in eV), and log10 of the rate constant per second at 200, 300 and 400 °C. All are for the bare face, and count from reactants that lie apart, so crowding changes them. A rate is the constant times each reactant's coverage, and a landing's is for one site at its dose's pressure. The bonds and the prefactor are rev-vdW-DF2's, and the prefactor goes with the electronic barrier at 300 °C. The lists of fastest steps rank only scissions, chosen transfers and desorption, and not additions or most other reverse steps, which may be faster.", "cycle": {"simulation": "rev-vdW-DF2's at 475 °C", "outcome": "self-limited growth, with solid C favoured", "its last cycle's balance for each Rh atom, to two figures, without traces but with side reactions, which an endless supply of gas can make huge": "Rh(cod)Cp(g) + 230000 (CH3)2NNH2(g) → Rh(s) + 0.11 HN(CH3)2(g) + 20000 CH3NCH2(g) + 0.083 CH2NH(g) + 0.069 C2H2(g) + 420000 HCN(g) + 660000 H2(g) + 9800 N2(g) + 95 NH3(g)", "route": "One closed route along that cycle's net flows, for one unit of Rh. Others run beside it, so its net reaction needn't be the balance.", "net": {"reaction": "Rh(cod)Cp(g) + 13 (CH3)2NNH2(g) → Rh(s) + 13 CH3NCH2(g) + 13 HCN(g) + 43/2 H2(g)", "electronic energy, and free energy at 200, 300 and 400 °C with each gas at 1 bar, in eV": {"rev-vdW-DF2": [24.1, -5.73, -10.64, -15.61], "r²SCAN+rVV10": [27.61, -2.23, -7.13, -12.11], "optB88-vdW": [22.06, -7.78, -12.68, -17.66], "RPBE": [18.05, -11.78, -16.69, -21.66]}, "agreement": "The functionals agree on the sign at 300 °C, where they differ by up to 9.56 eV, or 81% of its mean size.", "by_other_methods": {"about": "Enthalpy at 298 K, partly from measurement. The gases and the solid's free atoms are in each method, in Gaussians, with rev-vdW-DF2's vibrations. The atoms condense by their elements' measured enthalpies of sublimation (CRC Handbook, 2000), and a compound forms from its elements in rev-vdW-DF2. It has no spin–orbit coupling, whose lowering of a heavy atom would put deposition further downhill. No rate or simulation uses it. Against the tabulated enthalpies of 12 reductions of gaseous halides and oxides by H₂, the mean absolute error was 0.46 eV (20% of the mean size) in ωB97M-V, 0.55 (23%) in ωB97M(2) and 0.35 (15%) in CCSD(T). So ωB97M-V missed our pass mark (0.5 eV and 15%). On the 26 reactions by which the slabs' methods were checked, the mean absolute error was 0.72 eV (21% of the mean size) in ωB97M-V, 0.85 (25%) in ωB97M(2) and 0.32 (9.4%) in CCSD(T). On the 3 that burn ligands, the mean absolute error was 1.68 eV (2.7% of the mean size) in ωB97M-V, 1.68 (2.7%) in ωB97M(2) and 0.32 (2.1%) in CCSD(T) (on the 1 that gave a value). No scored case had Rh or Ir.", "enthalpy_at_25_°C_eV": {"CCSD(T)": 15.25, "ωB97M-V": 17.52, "ωB97M(2)": 16.98}}}, "doses": [{"dose": "Rh(cod)Cp", "sum": "Rh(cod)Cp(g) + N* → Rh(s) + 3 CCHCHC* + HCN(g) + 5 H2(g)", "steps": [{"step": "Rh(cod)Cp(g) → Rh(cod)(Cp)*", "rev-vdW-DF2": [-1.54, 0.0, 3.7, 3.6, 3.6], "r²SCAN+rVV10": [-1.93, 0.0, 3.7, 3.6, 3.6], "optB88-vdW": [-1.51, 0.0, 3.7, 3.6, 3.6], "RPBE": [0.18, 0.18, -3.3, -2.9, -2.5]}, {"step": "Rh(cod)(Cp)* → Rh(cyclo[CCHCHCHCH])(cod)* + H*", "rev-vdW-DF2": [-1.94, 0.51, 8.7, 9.4, 10.0], "r²SCAN+rVV10": [-2.09, 0.53, 8.5, 9.3, 9.8], "optB88-vdW": [-1.91, 0.46, 9.2, 9.8, 10.3], "RPBE": [-1.05, 0.65, 7.2, 8.2, 8.9], "bonds_at_the_saddle": "C–H 1.43 Å", "log10_prefactor": 13.9}, {"step": "Rh(cyclo[CCHCHCHCH])(cod)* → Rh(cod)* + cyclo[CCHCHCHCH]*", "rev-vdW-DF2": [0.57, 0.72, 5.7, 7.0, 7.9], "r²SCAN+rVV10": [0.56, 0.74, 5.5, 6.8, 7.8], "optB88-vdW": [0.55, 0.67, 6.2, 7.4, 8.3], "RPBE": [0.36, 0.54, 7.6, 8.6, 9.2], "bonds_at_the_saddle": "Rh–C 3.29 Å", "log10_prefactor": 13.3}, {"step": "Rh(cod)* → Rh(cyclo[CH2CH2CHCHCH2CHCHCH])* + H*", "rev-vdW-DF2": [0.12, 0.98, 3.3, 4.9, 6.0], "r²SCAN+rVV10": [0.09, 0.9, 4.1, 5.5, 6.6], "optB88-vdW": [0.18, 1.06, 2.4, 4.2, 5.4], "RPBE": [0.2, 1.36, -0.8, 1.5, 3.2], "bonds_at_the_saddle": "C–H 1.18 Å", "log10_prefactor": 13.5}, {"step": "Rh(cyclo[CH2CH2CHCHCH2CHCHCH])* → Rh* + cyclo[CH2CH2CHCHCH2CHCHCH]*", "note": "Its top is the highest of several saddles.", "rev-vdW-DF2": [0.19, 1.14, 1.4, 3.3, 4.5], "r²SCAN+rVV10": [-0.02, 1.01, 2.8, 4.4, 5.5], "optB88-vdW": [0.3, 1.21, 0.6, 2.6, 4.0], "RPBE": [1.02, 1.96, -7.3, -4.0, -1.6], "bonds_at_the_saddle": "Rh–C 2.02 Å", "log10_prefactor": 13.3}, {"step": "cyclo[CH2CH2CHCHCH2CHCHCH]* → cyclo[CH2CHCHCHCH2CHCHCH]* + H*", "rev-vdW-DF2": [-0.43, 0.4, 9.9, 10.5, 10.9], "r²SCAN+rVV10": [-0.5, 0.38, 10.1, 10.6, 11.0], "optB88-vdW": [-0.34, 0.5, 8.9, 9.6, 10.2], "RPBE": [-0.25, 0.55, 8.4, 9.2, 9.8], "bonds_at_the_saddle": "C–H 1.48 Å", "log10_prefactor": 14.0}, {"step": "cyclo[CH2CHCHCHCH2CHCHCH]* → cyclo[CCHCH2CHCHCHCH2CH]* + H*", "rev-vdW-DF2": [0.06, 0.55, 8.6, 9.4, 10.0], "r²SCAN+rVV10": [0.03, 0.55, 8.5, 9.3, 9.9], "optB88-vdW": [0.13, 0.62, 7.8, 8.7, 9.4], "RPBE": [0.11, 0.61, 7.9, 8.8, 9.5], "bonds_at_the_saddle": "C–H 1.62 Å", "log10_prefactor": 14.2}, {"step": "cyclo[CCHCH2CHCHCHCH2CH]* → cyclo[CCCH2CHCHCHCH2CH]* + H*", "rev-vdW-DF2": [-0.12, 0.45, 9.4, 10.1, 10.5], "r²SCAN+rVV10": [-0.14, 0.46, 9.3, 10.0, 10.4], "optB88-vdW": [-0.06, 0.51, 8.8, 9.5, 10.1], "RPBE": [-0.08, 0.5, 8.9, 9.6, 10.1], "bonds_at_the_saddle": "C–H 1.57 Å", "log10_prefactor": 14.0}, {"step": "cyclo[CCCH2CHCHCHCH2CH]* → cyclo[CCCH2CHCHCCH2CH]* + H*", "rev-vdW-DF2": [-0.08, 0.58, 8.2, 9.0, 9.6], "r²SCAN+rVV10": [-0.11, 0.59, 8.0, 8.9, 9.5], "optB88-vdW": [0.08, 0.73, 6.6, 7.7, 8.5], "RPBE": [0.13, 0.79, 6.0, 7.2, 8.1], "bonds_at_the_saddle": "C–H 1.52 Å", "log10_prefactor": 14.1}, {"step": "cyclo[CCCH2CHCHCCH2CH]* → cyclo[CCCH2CHCHCCHCH]* + H*", "rev-vdW-DF2": [-0.29, 0.53, 9.0, 9.7, 10.3], "r²SCAN+rVV10": [-0.36, 0.49, 9.4, 10.1, 10.6], "optB88-vdW": [-0.18, 0.66, 7.6, 8.6, 9.3], "RPBE": [-0.19, 0.64, 7.9, 8.8, 9.5], "bonds_at_the_saddle": "C–H 1.49 Å", "log10_prefactor": 14.4}, {"step": "cyclo[CCCH2CHCHCCHCH]* → cyclo[CCCHCHCCHCHCH]* + H*", "rev-vdW-DF2": [-0.32, 0.69, 7.0, 8.1, 8.8], "r²SCAN+rVV10": [-0.42, 0.64, 7.4, 8.4, 9.2], "optB88-vdW": [-0.28, 0.76, 6.1, 7.4, 8.3], "RPBE": [-0.28, 0.75, 6.2, 7.5, 8.3], "bonds_at_the_saddle": "C–H 1.48 Å", "log10_prefactor": 14.1}, {"step": "cyclo[CCCHCHCCHCHCH]* → CCHCHCHCCHCHC*", "rev-vdW-DF2": [-0.56, 0.98, 3.1, 4.8, 6.1], "r²SCAN+rVV10": [-0.74, 0.96, 3.2, 4.9, 6.2], "optB88-vdW": [-0.52, 1.02, 2.5, 4.4, 5.7], "RPBE": [-0.53, 1.0, 2.8, 4.6, 5.9], "bonds_at_the_saddle": "C–C 1.95 Å", "log10_prefactor": 13.4}, {"step": "cyclo[CCHCHCHCH]* → CHCHCHCHC*", "rev-vdW-DF2": [-0.57, 0.85, 4.3, 5.8, 6.9], "r²SCAN+rVV10": [-0.67, 0.87, 4.1, 5.6, 6.7], "optB88-vdW": [-0.51, 0.9, 3.8, 5.4, 6.5], "RPBE": [-0.5, 0.89, 3.9, 5.4, 6.6], "bonds_at_the_saddle": "C–C 1.98 Å", "log10_prefactor": 13.3}, {"step": "CHCHCHCHC* → CCHCHCHC* + H*", "rev-vdW-DF2": [-0.23, 0.39, 10.6, 11.1, 11.6], "r²SCAN+rVV10": [-0.3, 0.35, 11.0, 11.5, 11.9], "optB88-vdW": [-0.21, 0.42, 10.2, 10.8, 11.3], "RPBE": [-0.27, 0.37, 10.8, 11.3, 11.7], "bonds_at_the_saddle": "C–H 1.50 Å", "log10_prefactor": 14.5}, {"step": "Rh* → Rh(s)", "reaction_energy_eV": {"rev-vdW-DF2": -1.55, "r²SCAN+rVV10": -1.62, "optB88-vdW": -1.47, "RPBE": -1.36}}, {"step": "CCHCHCHCCHCHC* → CHCHCHC* + CCHCHC*", "times": "2", "rev-vdW-DF2": [0.26, 1.37, -0.4, 2.1, 3.9], "r²SCAN+rVV10": [0.2, 1.45, -1.3, 1.3, 3.2], "optB88-vdW": [0.35, 1.34, -0.1, 2.3, 4.1], "RPBE": [0.24, 1.23, 1.1, 3.3, 4.9], "bonds_at_the_saddle": "C–C 1.98 Å", "log10_prefactor": 14.1}, {"step": "CHCHCHC* → CCHCHC* + H*", "times": "2", "rev-vdW-DF2": [-0.25, 0.33, 10.8, 11.2, 11.5], "r²SCAN+rVV10": [-0.31, 0.3, 11.0, 11.4, 11.7], "optB88-vdW": [-0.21, 0.38, 10.2, 10.7, 11.1], "RPBE": [-0.23, 0.36, 10.4, 10.9, 11.3], "bonds_at_the_saddle": "C–H 1.57 Å", "log10_prefactor": 14.1}, {"step": "CCHCHC* → CHCHC* + C*", "rev-vdW-DF2": [0.54, 1.53, -2.7, 0.0, 2.0], "r²SCAN+rVV10": [0.39, 1.54, -2.8, 0.0, 1.9], "optB88-vdW": [0.56, 1.56, -3.1, -0.3, 1.7], "RPBE": [0.59, 1.58, -3.3, -0.4, 1.6], "bonds_at_the_saddle": "C–C 2.08 Å", "log10_prefactor": 13.5}, {"step": "CCHCHCHC* + CHCHC* → CCHCHCHCCHCHC*", "rev-vdW-DF2": [-0.22, 1.1, 1.2, 3.2, 4.7], "r²SCAN+rVV10": [-0.16, 1.21, -0.1, 2.2, 3.8], "optB88-vdW": [-0.2, 1.08, 1.4, 3.4, 4.8], "RPBE": [-0.06, 1.16, 0.5, 2.7, 4.2], "bonds_at_the_saddle": "C–C 2.01 Å", "log10_prefactor": 12.9}, {"step": "C* + N* → CN*", "rev-vdW-DF2": [1.88, -6.2, -2.8, -0.4], "r²SCAN+rVV10": [0.58, 2.05, -8.1, -4.3, -1.6], "optB88-vdW": [0.36, 1.87, -6.2, -2.8, -0.3], "RPBE": [0.3, 1.81, -5.5, -2.2, 0.2], "bonds_at_the_saddle": "C–N 1.84 Å", "log10_prefactor": 13.7}, {"step": "CN* + H* → HCN*", "rev-vdW-DF2": [-0.02, 0.82, 4.6, 6.1, 7.2], "r²SCAN+rVV10": [0.11, 0.87, 4.0, 5.6, 6.8], "optB88-vdW": [-0.05, 0.84, 4.4, 5.9, 7.0], "RPBE": [-0.04, 0.81, 4.6, 6.1, 7.2], "bonds_at_the_saddle": "C–H 1.44 Å", "log10_prefactor": 13.3}, {"step": "HCN* → HCN(g)", "rev-vdW-DF2": [1.53, 1.53, 0.9, 3.6, 5.5], "r²SCAN+rVV10": [1.79, 1.79, -1.9, 1.4, 3.6], "optB88-vdW": [1.42, 1.42, 2.1, 4.7, 6.4], "RPBE": [0.79, 0.79, 8.8, 10.2, 11.1], "log10_prefactor": 17.1}, {"step": "2 H* → H2*, with no saddle by assumption", "times": "5", "note": "Many starts of H2* fell apart as they relaxed on the learned potential PET-MAD, so the simulation lets it split and rejoin with no saddle, beside any path that has one. DFT didn't test that.", "reaction_energy_eV": {"rev-vdW-DF2": 0.57, "r²SCAN+rVV10": 0.62, "optB88-vdW": 0.53, "RPBE": 0.53}}, {"step": "H2* → H2(g)", "times": "5", "rev-vdW-DF2": [9.4, 10.2, 10.7], "r²SCAN+rVV10": [0.65, 0.65, 7.4, 8.6, 9.3], "optB88-vdW": [0.39, 0.39, 10.3, 10.9, 11.3], "RPBE": [0.22, 0.22, 12.0, 12.3, 12.6], "log10_prefactor": 14.3}]}, {"dose": "(CH3)2NNH2", "sum": "13 (CH3)2NNH2(g) + 3 CCHCHC* → 13 CH3NCH2(g) + 12 HCN(g) + 33/2 H2(g) + N*", "steps": [{"step": "(CH3)2NNH2(g) → (CH3)2NNH2*", "times": "13", "rev-vdW-DF2": [-1.7, 0.0, 5.0, 5.0, 4.9], "r²SCAN+rVV10": [-1.99, 0.0, 5.0, 5.0, 4.9], "optB88-vdW": [-1.72, 0.0, 5.0, 5.0, 4.9], "RPBE": [-0.36, 0.0, 3.1, 2.7, 2.4]}, {"step": "(CH3)2NNH2* → N(CH3)2* + NH2*", "times": "13", "rev-vdW-DF2": [-1.04, 0.38, 10.2, 10.8, 11.2], "r²SCAN+rVV10": [-1.17, 0.48, 9.1, 9.9, 10.4], "optB88-vdW": [-1.04, 0.33, 10.8, 11.3, 11.6], "RPBE": [-0.96, 0.33, 10.8, 11.3, 11.6], "bonds_at_the_saddle": "N–N 2.12 Å", "log10_prefactor": 14.1}, {"step": "CCHCHC* → CHCHC* + C*", "times": "3", "values": "as above"}, {"step": "N(CH3)2* → CH3NCH2* + H*", "times": "13", "rev-vdW-DF2": [-0.31, 0.45, 9.2, 9.8, 10.3], "r²SCAN+rVV10": [-0.35, 0.46, 9.1, 9.8, 10.3], "optB88-vdW": [-0.24, 0.54, 8.2, 9.1, 9.7], "RPBE": [-0.22, 0.53, 8.4, 9.2, 9.8], "bonds_at_the_saddle": "C–H 1.47 Å", "log10_prefactor": 13.8}, {"step": "CH3NCH2* → CH3NCH2(g)", "times": "13", "rev-vdW-DF2": [1.77, 1.77, -0.2, 2.9, 5.1], "r²SCAN+rVV10": [2.03, 2.03, -3.0, 0.6, 3.2], "optB88-vdW": [1.73, 1.73, 0.3, 3.3, 5.5], "RPBE": [0.65, 0.65, 11.7, 12.7, 13.1], "log10_prefactor": 18.5}, {"step": "CHCHC* → CHC* + CH*", "times": "3", "rev-vdW-DF2": [-0.07, 1.14, 2.0, 4.1, 5.5], "r²SCAN+rVV10": [-0.16, 1.19, 1.5, 3.6, 5.1], "optB88-vdW": [0.0, 1.17, 1.7, 3.8, 5.2], "RPBE": [-0.01, 1.18, 1.6, 3.7, 5.2], "bonds_at_the_saddle": "C–C 2.00 Å", "log10_prefactor": 14.1}, {"step": "CHC* → CH* + C*", "times": "3", "rev-vdW-DF2": [-0.45, 0.87, 3.6, 5.2, 6.3], "r²SCAN+rVV10": [-0.57, 0.85, 3.9, 5.4, 6.5], "optB88-vdW": [-0.45, 0.86, 3.7, 5.2, 6.3], "RPBE": [-0.42, 0.87, 3.6, 5.1, 6.3], "bonds_at_the_saddle": "C–C 2.29 Å", "log10_prefactor": 12.8}, {"step": "NH2* → NH* + H*", "times": "13", "rev-vdW-DF2": [-0.28, 0.91, 5.2, 6.6, 7.6], "r²SCAN+rVV10": [-0.34, 0.91, 5.1, 6.5, 7.6], "optB88-vdW": [-0.22, 0.98, 4.4, 6.0, 7.1], "RPBE": [-0.19, 1.01, 4.0, 5.7, 6.8], "bonds_at_the_saddle": "N–H 1.41 Å", "log10_prefactor": 14.6}, {"step": "NH* → H* + N*", "times": "13", "rev-vdW-DF2": [0.08, 1.17, 2.4, 4.3, 5.7], "r²SCAN+rVV10": [-0.01, 1.18, 2.2, 4.2, 5.6], "optB88-vdW": [0.15, 1.23, 1.8, 3.8, 5.3], "RPBE": [0.13, 1.2, 2.0, 4.0, 5.4], "bonds_at_the_saddle": "N–H 1.46 Å", "log10_prefactor": 14.6}, {"step": "CH* + N* → HCN*", "times": "6", "rev-vdW-DF2": [0.73, 1.59, -3.6, -0.6, 1.5], "r²SCAN+rVV10": [0.85, 1.72, -5.0, -1.8, 0.5], "optB88-vdW": [0.66, 1.6, -3.7, -0.7, 1.4], "RPBE": [0.63, 1.56, -3.2, -0.3, 1.7], "bonds_at_the_saddle": "C–N 1.80 Å", "log10_prefactor": 13.4}, {"step": "C* + N* → CN*", "times": "6", "values": "as above"}, {"step": "CN* + H* → HCN*", "times": "6", "values": "as above"}, {"step": "HCN* → HCN(g)", "times": "12", "values": "as above"}, {"step": "2 H* → H2*", "times": "33/2", "rev-vdW-DF2": [0.57, 0.59, 7.6, 8.9, 9.8], "r²SCAN+rVV10": [0.62, 0.63, 7.1, 8.5, 9.4], "optB88-vdW": [0.53, 0.57, 8.1, 9.3, 10.1], "RPBE": [0.53, 0.55, 8.1, 9.3, 10.1], "bonds_at_the_saddle": "H–H 1.17 Å", "log10_prefactor": 14.1}, {"step": "H2* → H2(g)", "times": "33/2", "values": "as above"}]}]}, "competing_reactions": {"fastest_steps_of_each_reactant_and_ligand": {"Rh(cod)(Cp)*": [{"step": "Rh(cod)(Cp)* → Rh(cyclo[CCHCHCHCH])(cod)* + H*", "values": "as above"}, {"step": "Rh(cod)(Cp)* → Rh(cod)* + (Cp)*", "note": "Its top isn't a converged saddle, but is held where a learned potential's was.", "rev-vdW-DF2": [-2.05, 7.8, 8.6, 9.2], "r²SCAN+rVV10": [-2.19, 0.5, 7.6, 8.4, 9.0], "optB88-vdW": [-2.1, 0.4, 8.7, 9.3, 9.8], "RPBE": [-1.43, 0.6, 6.5, 7.5, 8.2], "log10_prefactor": 12.8}, {"step": "Rh(cod)(Cp)* → Rh(cyclo[CH2CH2CHCHCH2CHCHCH])(Cp)* + H*", "rev-vdW-DF2": [-1.56, 0.83, 5.7, 7.0, 8.0], "r²SCAN+rVV10": [-1.82, 0.88, 5.2, 6.6, 7.6], "optB88-vdW": [-1.47, 0.77, 6.3, 7.5, 8.4], "RPBE": [-0.27, 0.9, 5.0, 6.4, 7.5], "bonds_at_the_saddle": "C–H 1.56 Å", "log10_prefactor": 14.3}, {"step": "Rh(cod)(Cp)* → Rh(cod)Cp(g)", "rev-vdW-DF2": [1.54, 1.54, 1.6, 4.4, 6.3], "r²SCAN+rVV10": [1.93, 1.93, -2.5, 1.0, 3.5], "optB88-vdW": [1.51, 1.51, 2.0, 4.8, 6.6], "RPBE": [-0.18, 0.0, 13.0, 13.1, 13.1], "log10_prefactor": 18.0}], "(CH3)2NNH2*": [{"step": "(CH3)2NNH2* → N(CH3)2* + NH2*", "values": "as above"}, {"step": "(CH3)2NNH2* → CH3N(CH2)NH2* + H*", "rev-vdW-DF2": [-0.27, 0.7, 6.5, 7.6, 8.3], "r²SCAN+rVV10": [-0.35, 0.67, 6.8, 7.8, 8.5], "optB88-vdW": [-0.17, 0.81, 5.3, 6.6, 7.5], "RPBE": [-0.1, 0.85, 4.9, 6.2, 7.2], "bonds_at_the_saddle": "C–H 1.45 Å", "log10_prefactor": 13.7}, {"step": "(CH3)2NNH2* → (CH3)2NNH2(g)", "rev-vdW-DF2": [1.7, 1.7, 0.6, 3.6, 5.6], "r²SCAN+rVV10": [1.99, 1.99, -2.4, 1.1, 3.5], "optB88-vdW": [1.72, 1.72, 0.4, 3.4, 5.5], "RPBE": [0.36, 0.36, 13.0, 13.1, 13.1], "log10_prefactor": 18.5}], "cod*": [{"step": "cod* → cyclo[CH2CH2CHCHCH2CHCHCH]* + H*", "rev-vdW-DF2": [-0.63, 0.23, 11.5, 11.7, 11.9], "r²SCAN+rVV10": [-0.7, 0.22, 11.5, 11.7, 11.9], "optB88-vdW": [-0.54, 0.31, 10.6, 11.0, 11.3], "RPBE": [-0.46, 0.35, 10.1, 10.6, 11.0], "bonds_at_the_saddle": "C–H 1.33 Å", "log10_prefactor": 13.7}, {"step": "cod* → cod(g)", "rev-vdW-DF2": [2.06, 2.06, -3.5, 0.4, 3.1], "r²SCAN+rVV10": [2.57, 2.57, -9.0, -4.1, -0.8], "optB88-vdW": [1.95, 1.95, -2.3, 1.3, 3.9], "RPBE": [-0.06, 0.0, 13.0, 13.1, 13.1], "log10_prefactor": 18.5}], "(Cp)*": [{"step": "(Cp)* → cyclo[CCHCHCHCH]* + H*", "rev-vdW-DF2": [0.69, 1.13, 2.8, 4.7, 6.0], "r²SCAN+rVV10": [0.66, 1.16, 2.6, 4.5, 5.9], "optB88-vdW": [0.74, 1.19, 2.3, 4.2, 5.6], "RPBE": [0.74, 1.19, 2.3, 4.2, 5.6], "bonds_at_the_saddle": "C–H 1.71 Å", "log10_prefactor": 14.7}, {"step": "(Cp)* → CHCHCHCHCH*", "rev-vdW-DF2": [0.36, 1.14, 1.6, 3.6, 5.0], "r²SCAN+rVV10": [0.31, 1.17, 1.3, 3.3, 4.8], "optB88-vdW": [0.44, 1.2, 0.9, 3.0, 4.5], "RPBE": [1.23, 0.6, 2.8, 4.3], "bonds_at_the_saddle": "C–C 1.99 Å", "log10_prefactor": 13.6}]}, "the_precursor_alone": {"about": "One dose and purge of the precursor on the clean face at 400 °C, in rev-vdW-DF2's simulation.", "gases_given_off_less_taken_up_per_nm2": {"H2(g)": 7.0, "Rh(cod)Cp(g)": -1.3}, "left_on_each_nm2": {"CCHCHC*": 4.2, "C*": 0.19}, "one_of_its_routes": "Rh(cod)Cp(g) → Rh(s) + 13/4 CCHCHC* + 21/4 H2(g)", "steps": [{"step": "Rh(cod)Cp(g) → Rh(cod)(Cp)*", "values": "as above"}, {"step": "Rh(cod)(Cp)* → Rh(cyclo[CCHCHCHCH])(cod)* + H*", "values": "as above"}, {"step": "Rh(cyclo[CCHCHCHCH])(cod)* → Rh(cod)* + cyclo[CCHCHCHCH]*", "values": "as above"}, {"step": "Rh(cod)* → Rh(cyclo[CH2CH2CHCHCH2CHCHCH])* + H*", "values": "as above"}, {"step": "Rh(cyclo[CH2CH2CHCHCH2CHCHCH])* → Rh* + cyclo[CH2CH2CHCHCH2CHCHCH]*", "values": "as above"}, {"step": "cyclo[CH2CH2CHCHCH2CHCHCH]* → cyclo[CH2CHCHCHCH2CHCHCH]* + H*", "values": "as above"}, {"step": "cyclo[CH2CHCHCHCH2CHCHCH]* → cyclo[CCHCH2CHCHCHCH2CH]* + H*", "values": "as above"}, {"step": "cyclo[CCHCH2CHCHCHCH2CH]* → cyclo[CCCH2CHCHCHCH2CH]* + H*", "values": "as above"}, {"step": "cyclo[CCCH2CHCHCHCH2CH]* → cyclo[CCCH2CHCHCCH2CH]* + H*", "values": "as above"}, {"step": "cyclo[CCCH2CHCHCCH2CH]* → cyclo[CCCH2CHCHCCHCH]* + H*", "values": "as above"}, {"step": "cyclo[CCCH2CHCHCCHCH]* → cyclo[CCCHCHCCHCHCH]* + H*", "values": "as above"}, {"step": "cyclo[CCCHCHCCHCHCH]* → CCHCHCHCCHCHC*", "values": "as above"}, {"step": "cyclo[CCHCHCHCH]* → CHCHCHCHC*", "values": "as above"}, {"step": "CHCHCHCHC* → CCHCHCHC* + H*", "values": "as above"}, {"step": "CCHCHCHC* → CHCHCHC* + C*", "times": "3/4", "rev-vdW-DF2": [0.58, 1.68, -4.7, -1.6, 0.5], "r²SCAN+rVV10": [0.44, 1.68, -4.7, -1.7, 0.5], "optB88-vdW": [0.71, 1.69, -4.8, -1.8, 0.4], "RPBE": [0.76, 1.72, -5.2, -2.0, 0.2], "bonds_at_the_saddle": "C–C 2.31 Å", "log10_prefactor": 13.1}, {"step": "Rh* → Rh(s)", "values": "as above"}, {"step": "CCHCHCHCCHCHC* → CHCHCHC* + CCHCHC*", "times": "5/4", "values": "as above"}, {"step": "CHCHCHC* → CCHCHC* + H*", "times": "2", "values": "as above"}, {"step": "C* + H* → CH*", "times": "1/2", "rev-vdW-DF2": [-0.28, 0.74, 5.5, 6.9, 7.8], "r²SCAN+rVV10": [-0.17, 0.82, 4.7, 6.2, 7.3], "optB88-vdW": [-0.35, 0.74, 5.5, 6.9, 7.9], "RPBE": [-0.37, 0.73, 5.6, 7.0, 8.0], "bonds_at_the_saddle": "C–H 1.61 Å", "log10_prefactor": 13.4}, {"step": "CH* + C* → CHC*", "times": "1/4", "rev-vdW-DF2": [0.45, 1.33, -1.1, 1.3, 3.1], "r²SCAN+rVV10": [0.57, 1.42, -2.1, 0.5, 2.4], "optB88-vdW": [0.45, 1.31, -1.0, 1.5, 3.2], "RPBE": [0.42, 1.3, -0.8, 1.6, 3.3], "bonds_at_the_saddle": "C–C 2.29 Å", "log10_prefactor": 13.0}, {"step": "CHC* + CH* → CHCHC*", "times": "1/4", "rev-vdW-DF2": [0.07, 1.21, 0.1, 2.3, 3.9], "r²SCAN+rVV10": [0.16, 1.35, -1.4, 1.2, 2.9], "optB88-vdW": [0.0, 1.17, 0.5, 2.7, 4.2], "RPBE": [0.01, 1.19, 0.3, 2.5, 4.1], "bonds_at_the_saddle": "C–C 2.00 Å", "log10_prefactor": 13.0}, {"step": "CCHCHCHC* + CHCHC* → CCHCHCHCCHCHC*", "times": "1/4", "values": "as above"}, {"step": "2 H* → H2*, with no saddle by assumption", "times": "21/4", "values": "as above"}, {"step": "H2* → H2(g)", "times": "21/4", "values": "as above"}]}, "by_thermodynamics": {"about": "Each reactant's most favourable overall reaction by itself or with the film, whatever its rate, among the calculated solids and this network's gases, by rev-vdW-DF2's free energy at 300 °C.", "Rh(cod)Cp": {"reaction": "Rh(cod)Cp(g) → Rh(s) + 35/4 C(s) + 17/4 CH4(g)", "electronic energy, and free energy at 200, 300 and 400 °C with each gas at 1 bar, in eV": {"rev-vdW-DF2": [-5.31, -7.59, -8.02, -8.43], "r²SCAN+rVV10": [-5.47, -7.75, -8.17, -8.58], "optB88-vdW": [-5.5, -7.78, -8.2, -8.61], "RPBE": [-4.63, -6.91, -7.34, -7.74]}, "agreement": "The functionals agree on the sign at 300 °C, where they differ by up to 0.86 eV, or 11% of its mean size."}, "(CH3)2NNH2": {"reaction": "(CH3)2NNH2(g) → N2(g) + 2 CH4(g)", "electronic energy, and free energy at 200, 300 and 400 °C with each gas at 1 bar, in eV": {"rev-vdW-DF2": [-1.71, -3.26, -3.54, -3.81], "r²SCAN+rVV10": [-1.76, -3.32, -3.59, -3.87], "optB88-vdW": [-1.83, -3.38, -3.66, -3.94], "RPBE": [-2.3, -3.86, -4.13, -4.41]}, "agreement": "The functionals agree on the sign at 300 °C, where they differ by up to 0.59 eV, or 16% of its mean size."}}, "decomposition_in_the_gas": {"method": "Single points in Gaussian bases in our DFT code, on PBE0-D3(BJ) structures, for the single steps that a search with the learned potential OrbMol-v2 found likeliest. Saddles have transition-state theory's rates, and bonds that break without one a ceiling, from rejoining at every collision. The rates are for 10 Pa of the vapour in 100 Pa of N2, and are forward ones alone, so less is lost where the products rejoin. Surfaces, chains and routes of several steps aren't counted, and can be far faster. Against 5 measured rates of silanes' and aluminium alkyls' eliminations at high pressure, the rates were off by a mean factor of 18.1 in ωB97M-V, 19.8 in PBE0-D3(BJ) and 86.0 in r²SCAN-D4. As free-energy barriers, in ωB97M-V, 8 differences between them of over 0.2 eV (0.68 on average) were 29% off, and 100% had the right sign. So ωB97M-V missed our pass mark (tenfold, with differences under 50% off and 85% right in sign). No transition metal's rate was checked, nor the slowing at low pressure. These rates aren't in the simulation.", "Rh(cod)Cp": {"fastest_at_400_°C": "Rh(cod)Cp → RhCp + cod", "doubts": ["A cyclic diene can pass its hydrogens to the metal and on to another ligand, or lose them as H2, in several steps, which the total lacks.", "Some of these results are doubtful; see the notes after them."], "log10 of a ceiling on the calculated channels' forward rate per second at 200, 300 and 400 °C": {"ωB97M-V": [-16.3, -9.9, -5.5], "PBE0-D3(BJ)": [-18.6, -11.9, -7.1], "r²SCAN-D4": [-21.1, -14.0, -8.9], "ωB97M(2)": [-23.5, -15.9, -10.6], "CCSD(T)": [-22.4, -15.0, -9.7]}, "notes_on_the_results": {"doubts": ["The fastest channel, Rh(cod)Cp → RhCp + cod, needs a change of spin, so its real rate may be lower by many powers of ten.", "ωB97M-V's energy of Rh(cod)Cp → RhCp + cod is 55 kJ/mol below CCSD(T)'s 396 (both electronic), so the main value is unsure."]}}, "(CH3)2NNH2": {"fastest_at_400_°C": "(CH3)2NNH2 → N(CH3)2 + NH2", "log10 of a ceiling on the calculated channels' forward rate per second at 200, 300 and 400 °C": {"ωB97M-V": [-9.6, -4.9, -1.7], "PBE0-D3(BJ)": [-8.5, -4.0, -1.1], "r²SCAN-D4": [-6.3, -2.5, 0.1], "ωB97M(2)": [-10.2, -5.3, -2.0], "CCSD(T)": [-9.4, -4.7, -1.6]}}}}, "simulated_growth": {"about": "Simulated every 25 °C. Growth is the metal's atoms a nm² in the last cycle, and counts from 0.15. It's unlimited, as in chemical vapour deposition, if it's over 30 or if a dose of the precursor by itself still deposits over a quarter as much after 200 to 1,900 s of it, on the shared steps, which lack any traps or routes that this cycle's add. That deposit may then still be changing, by tenfold or more. What one reactant deposits otherwise is named at about that share, and etching is a net loss of the metal. Such rates assume an endless supply of gas. Self-limited growth needn't be saturated, since the cycle may clear the residues that stop a reactant by itself. A window is where growth is self-limited, the metal's share of the deposit is within 9 at.% of the film's, the precursor doesn't go on depositing with its residues, and no foreign solid is named. One is named only if it's favoured at the end of every dose (in unlimited growth, of the precursor's), among the elements and the incomplete set of compounds, nearly all binary, that were calculated. The face also has to hold over one atom a nm² of each of its foreign elements, even if only in whole ligands, so a solid may be favoured within a window too. Of several, the one that gains most for each of its atoms is named, though another may be more stable. Wherever growth passed those tests as self-limited, up to five cycles were also run with the precursor's dose 100 times as long, and likewise with that of any co-reactant with Al or Zn. The precursor's part of a deposit is its metal, and that co-reactant's is all the rest. Unless that part was then under 4.5 atoms a nm², or under 7.5 times the usual growth, whole runs followed with the dose 10 and 100 times as long, and one that swings gives its mean. A rise from one length to the next is steep if each usual dose's length adds over 0.15 atoms a nm², and over a quarter of the usual growth. Growth doesn't count as self-limited where that part passes 45 atoms a nm² (80 for the precursor on a metal, with a co-reactant of Si or B, or with one of Al or Zn where the precursor alone deposits under 0.15) with or after a steep rise, even if it then levels off. Where the hundredfold dose gave under 45, but over 13.5 and over 22.5 times the usual growth, a dose 1,000 times as long was run too, which counts only if its own rise is steep. All those runs start from the clean face, which a longer dose can poison sooner, so a rise can be missed. The amounts are given up to 400 °C, and not for the further runs. All four functionals put every checked deposition from a halide, a carbonyl or RuO4 too far uphill, by about half of its enthalpy's mean size, so a lack of growth, or etching, may be false even where they agree.", "doubt": "The precursor's carbon has no sink in the model's main runs, so any that stays shuts the face, and limits the growth by assumption. A lack of deposition by the precursor alone, or a window's upper end, is therefore no sign that it's stable. In the other limit, if its carbon can also become graphite with no barrier, which may be too easy, the precursor alone first goes on depositing at 375 °C in rev-vdW-DF2. Only bare C atoms and chains become graphite, so any other fragments can jam the face, and delay that by over 100 K.", "rev-vdW-DF2": {"outcomes": {"50 to 450 °C": "no growth of Rh, with solid C favoured", "475 to 650 °C": "self-limited growth, with solid C favoured"}, "°C": [100, 150, 200, 250, 300, 350, 400], "Rh in a cycle": [0, 0, 0, 0, 0, 0.0051, 0.031], "Rh from the precursor alone, with no sink for its carbon": [0, 0, 0, 0, 0, 0, 0], "Rh from the precursor alone, if its residues can form solids, and its carbon graphite, with no barrier": [0, 0, 0, 0, 0, 0, 1.6], "C left in broken ligands by its first dose": [8.2, 8.2, 9.7, 18, 18, 18, 17], "at_400_°C_where_the_cycles_give_no_growth": {"left_on_each_nm2": {"N*": 4.9, "CCHCHC*": 4.3, "CN*": 0.13}, "most_limiting_step": "CH* + N* → HCN*, in the dose and purge of (CH3)2NNH2. Its barrier on the bare face is 1.59 eV. Made ten times faster both ways, it raises the growth a few cycles later from 0.031 to 0.16, the most of 56 tried that pile up no residue. Over the last 20 of 200 more cycles the mean growth is 0.16 with that haste, and 0.031 without."}}, "r²SCAN+rVV10": {"outcomes": {"50 to 525 °C": "no growth of Rh, with solid C favoured", "550 to 650 °C": "self-limited growth, with solid C favoured"}, "°C": [100, 150, 200, 250, 300, 350, 400], "Rh in a cycle": [0, 0, 0, 0, 0, 0, 0], "Rh from the precursor alone, with no sink for its carbon": [0, 0, 0, 0, 0, 0, 0], "Rh from the precursor alone, if its residues can form solids, and its carbon graphite, with no barrier": [0, 0, 0, 0, 0, 0, 0.73], "C left in broken ligands by its first dose": [8.3, 8.7, 10, 18, 18, 18, 18], "at_400_°C_where_the_cycles_give_no_growth": {"left_on_each_nm2": {"CCHCHC*": 4.4, "N*": 4.3}}}, "optB88-vdW": {"outcomes": {"50 to 375 °C": "no growth of Rh, with solid C favoured", "400 to 650 °C": "self-limited growth, with solid C favoured"}, "°C": [100, 150, 200, 250, 300, 350, 400], "Rh in a cycle": [0, 0, 0, 0, 0, 0.02, 0.2], "Rh from the precursor alone, with no sink for its carbon": [0, 0, 0.023, 0, 0, 0, 0], "Rh from the precursor alone, if its residues can form solids, and its carbon graphite, with no barrier": [0, 0, 0.023, 0, 0, 0.0087, 0.7], "still_changing_in_the_last_cycle": "300 °C", "C left in broken ligands by its first dose": [8.4, 8.6, 9.2, 18, 18, 18, 18], "at_375_°C_where_the_cycles_give_no_growth": {"left_on_each_nm2": {"N*": 5.3, "CCHCHC*": 4.1, "CN*": 0.48}, "most_limiting_step": "CH3NCH2* → CH3NCH2(g), in the dose and purge of (CH3)2NNH2. Its barrier on the bare face is 1.73 eV. Made ten times faster both ways, it raises the growth a few cycles later from 0.12 to 0.39, the most of 61 tried that pile up no residue. Over the last 20 of 200 more cycles the mean growth is 0.39 with that haste, and 0.12 without."}}, "RPBE": {"outcomes": {"50 to 75 °C": "no growth of Rh, with solid C favoured", "100 to 650 °C": "no growth of Rh"}, "°C": [100, 150, 200, 250, 300, 350, 400], "Rh in a cycle": [0, 0, 0, 0, 0, 0, 0], "Rh from the precursor alone, with no sink for its carbon": [0, 0, 0, 0, 0, 0, 0], "Rh from the precursor alone, if its residues can form solids, and its carbon graphite, with no barrier": [0, 0, 0, 0, 0, 0, 0], "C left in broken ligands by its first dose": [0, 0, 0, 0, 0, 0, 0], "at_400_°C_where_the_cycles_give_no_growth": {"left_on_each_nm2": {"N*": 4.7}, "most_limiting_step": "Rh(cod)(Cp)* → Rh(cyclo[CCHCHCHCH])(cod)* + H*, in the dose and purge of Rh(cod)Cp. Its barrier on the bare face is 0.65 eV. Made ten times faster both ways, it raises the growth a few cycles later from 6.8e-06 to 4.7e-05, the most of 59 tried that pile up no residue. Over the last 20 of 200 more cycles the mean growth is 5.7e-05 with that haste, and 6.8e-06 without."}}, "rev-vdW-DF2, if every adsorbate crowds every other": {"50 to 425 °C": "no growth of Rh, with solid C favoured", "450 °C": "self-limited growth, with solid C favoured", "475 to 650 °C": "self-limited growth"}}, "one_simulated_cycle": {"about": "Cycle 4 of rev-vdW-DF2's simulation at 475 °C, on each nm². Only the largest amounts are given.", "doses": [{"dose": "Rh(cod)Cp", "gases_given_off_less_taken_up": {"HCN(g)": 1.3, "H2(g)": 0.36, "Rh(cod)Cp(g)": -0.15, "N2(g)": 0.02}, "left_after_its_purge": {"CCHCHC*": 4.4, "N*": 2.7, "C*": 0.054}}, {"dose": "(CH3)2NNH2", "gases_given_off_less_taken_up": {"H2(g)": 100000, "HCN(g)": 63000, "(CH3)2NNH2(g)": -35000, "CH3NCH2(g)": 3000, "N2(g)": 1500, "NH3(g)": 14, "HN(CH3)2(g)": 0.016}, "left_after_its_purge": {"CCHCHC*": 4.1, "N*": 3.9, "C*": 0.25, "C2*": 0.1, "CN*": 0.098}}]}, "simulated_window_up_to_400_°C": {"rev-vdW-DF2": "none", "r²SCAN+rVV10": "none", "optB88-vdW": "none", "RPBE": "none", "agreement": "No functional has one.", "rev-vdW-DF2, if every adsorbate crowds every other": "none", "self-limited growth, without the window's other conditions": {"rev-vdW-DF2": "none", "r²SCAN+rVV10": "none", "optB88-vdW": "400 °C", "RPBE": "none"}}}